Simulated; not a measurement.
{"formula": "CaCuRhF6", "space_group": "P4_2nm", "property": "elastic stiffness", "method": {"name": "r²SCAN, from the stresses under strains of about 1% with the atoms relaxed, at 0 K", "program": "dft", "known_error": "In our tests of r²SCAN on semiconductors and insulators without moments, the bulk modulus was typically 6% from the measured one (167 crystals), and the shear modulus 4%, mostly too high (57)."}, "notes": ["The constants are the independent ones, in Voigt's notation, with x along a and y in the plane of a and b.", "The first three moduli are a polycrystal's, as Hill's means of Reuss's and Voigt's bounds, and they give the sound speeds and the Debye temperature. The hydrostatic bulk modulus is a single crystal's, in the limit of zero pressure. The minimum conductivity is Cahill's estimate of what vibrations alone would carry in the same solid fully disordered, at high temperature, and isn't the crystal's.", "An elastically stable crystal can still have unstable vibrations.", "The remaining notes are on the crystal's structure and ground state.", "r²SCAN puts Cu's and Ag's filled d levels too high, so such a compound's gap is typically 1 to 2 eV too narrow, and can close."], "caution": "Some of these results are doubtful; see the notes after them.", "values": {"bulk_modulus_GPa": 87.3, "shear_modulus_GPa": 19.3, "young_modulus_GPa": 54.1, "poisson_ratio": 0.4, "elastically_stable": true, "elastic_constants_GPa": {"C11": 95.1, "C12": 79.3, "C13": 76.7, "C33": 143, "C44": 15.3, "C66": 50.8}, "density_g_per_cm3": 4.41, "hydrostatic_bulk_modulus_GPa": 85.8, "bulk_modulus_bounds_GPa": [85.8, 88.7], "shear_modulus_bounds_GPa": [15.7, 23.0], "universal_anisotropy_index": 2.3, "bulk_over_shear_modulus": 4.51, "young_moduli_along_x_y_z_GPa": [27.0, 27.0, 75.6], "linear_compressibilities_along_x_y_z_per_TPa": [5.03, 5.03, 1.59], "longitudinal_sound_speed_km_per_s": 5.06, "transverse_sound_speed_km_per_s": 2.09, "mean_sound_speed_km_per_s": 2.37, "debye_temperature_K": 297, "minimum_lattice_thermal_conductivity_W_per_m_K": 0.91}, "structure": {"cell": {"a": 4.928, "c": 9.941}, "sites": [["Ca", "2a", 0, 0, 0], ["Cu", "2a", 0, 0, 0.3288], ["Rh", "2a", 0, 0, 0.6678], ["F", "4c", 0.1813, 0.1813, 0.5086], ["F", "4c", 0.1981, 0.1981, 0.8174], ["F", "4c", 0.21, 0.21, 0.1728]], "relaxed_in": "r²SCAN", "starting_structure": "a calculated one from the Alexandria database"}, "ground_state": {"method": "r²SCAN", "program": "dft", "energy_above_hull_meV_per_atom": 128, "magnetic_order": "none"}, "notes_on_the_results": {"notes": ["The crystal is so anisotropic that its polycrystal's shear modulus, and what follows from that, is only a rough guide."]}, "run_times": {"this_property": ["r²SCAN relaxation in a fixed cell for the elastic constants, 5 runs (18 atoms, 216 k-points): from 20 s (2 steps) to 62 s (6 steps) on 16 vCPUs (AMD EPYC), summing to 3.6 min.", "r²SCAN single point for the elastic constants (18 atoms, 216 k-points): 34 s on 4 vCPUs (AMD EPYC).", "Together these used 61 vCPU-minutes."]}}